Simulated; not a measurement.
{"formula": "Sr5CaSe6", "space_group": "C2/m", "property": "phonon spectrum", "method": {"name": "harmonic phonons by finite displacements in r²SCAN+rVV10", "program": "The DFT code for the forces and phonopy 4.13 for the interpolation, with our own scripts for the force constants and sums", "known_error": "In our tests of r²SCAN on insulators without moments, the highest optical frequency at Γ, without any longitudinal shift, was typically 1.3% from the measured one (91 crystals) and the entropy at 298 K 1.2% (62), with nine in ten within about 6 and 4%, but one soft polar mode was 30% too low."}, "notes": ["The force constants are from frozen waves at 6 distinct wavevectors, on a superlattice that is at least 15 Å across.", "The LO–TO splitting is from Born charges and ε∞ found by perturbation theory with r²SCAN.", "The optical frequencies at Γ are without the shift of the longitudinal modes.", "The sums over the modes are given whether or not the crystal survives to each temperature, and leave out anharmonicity and thermal expansion.", "An instability between the calculated wavevectors could be missed, as could a weak one to a uniform strain.", "The Debye temperature is that of a Debye spectrum with the same mean frequency, and can lie far from the usual one, which rests on the sound waves.", "The dispersion's lines are in the reciprocal axes of the conventional cell, and run from Γ up to the wave that doubles the primitive cell. A point with * is interpolated, which is least sure for the lowest branches, and can make a real mode imaginary. At ζ = 0 the longitudinal modes have their shift for that direction.", "Wavevectors q are in the reciprocal axes of the conventional cell. After ≡ comes the shortest equivalent one.", "The remaining notes are on the crystal's structure and ground state.", "The gap in r²SCAN+rVV10 is typically 20 to 30% too narrow, by our tests."], "values": {"has_imaginary_modes": false, "highest_frequency_cm-1": 220, "optical_frequencies_at_gamma_cm-1": [93, 94, 94, 94, 98, 98, 99, 106, 111, 111, 113, 114, 127, 129, 129, 129, 130, 132, 136, 138, 145, 145, 149, 152, 155, 155, 155, 156, 157, 160, 171, 171, 190], "highest_longitudinal_frequency_at_gamma_cm-1": 220, "frequencies_at_zone_boundary_cm-1": {"q = (1, 0, 0) ≡ (0, 1, 0)": [54, 57, 70, 70, 76, 79, 94, 96, 98, 100, 100, 104, 108, 112, 114, 114, 115, 129, 129, 131, 132, 136, 142, 146, 150, 152, 153, 154, 156, 156, 157, 161, 171, 189, 191, 208], "q = (1/2, 1/2, 0)": [57, 61, 72, 76, 83, 85, 85, 92, 98, 104, 106, 106, 109, 111, 112, 118, 118, 121, 124, 139, 142, 142, 143, 146, 148, 149, 151, 152, 153, 155, 158, 162, 172, 177, 187, 204], "q = (1/2, 1/2, 1/2)": [62, 66, 70, 71, 71, 75, 76, 81, 95, 99, 107, 110, 112, 113, 114, 121, 122, 124, 124, 135, 140, 140, 146, 146, 146, 150, 152, 153, 155, 156, 158, 160, 178, 180, 190, 196], "q = (0, 0, 1/2)": [64, 64, 67, 67, 92, 94, 94, 94, 95, 95, 98, 99, 101, 109, 120, 121, 129, 129, 130, 131, 136, 137, 140, 140, 148, 148, 149, 154, 155, 156, 158, 159, 170, 171, 200, 217], "q = (1, 0, 1/2) ≡ (0, 1, 1/2)": [66, 68, 70, 72, 79, 83, 84, 84, 88, 89, 99, 107, 114, 118, 122, 124, 129, 129, 131, 132, 138, 139, 141, 146, 146, 150, 150, 152, 153, 154, 161, 168, 172, 177, 185, 187]}, "dispersion_cm-1": {"(ζ, 0, 0)": {"ζ = 0": [0, 0, 0, 93, 94, 94, 94, 98, 98, 99, 106, 111, 112, 113, 114, 129, 129, 129, 130, 131, 132, 136, 139, 145, 146, 149, 155, 155, 155, 156, 157, 160, 168, 171, 190, 219], "ζ = 1/2*": [66, 66, 68, 68, 83, 83, 87, 93, 96, 96, 98, 98, 106, 117, 122, 123, 128, 128, 131, 132, 136, 137, 141, 146, 147, 148, 150, 153, 155, 156, 158, 162, 171, 177, 182, 210], "ζ = 1": [54, 57, 70, 70, 76, 79, 94, 96, 98, 100, 100, 104, 108, 112, 114, 114, 115, 129, 129, 131, 132, 136, 142, 146, 150, 152, 153, 154, 156, 156, 157, 161, 171, 189, 191, 208]}, "(0, ζ, 0)": {"ζ = 0": [0, 0, 0, 93, 94, 94, 94, 98, 98, 99, 106, 111, 112, 113, 114, 127, 129, 129, 130, 132, 132, 137, 138, 145, 145, 152, 155, 155, 155, 155, 157, 160, 166, 171, 190, 219], "ζ = 1/2*": [28, 40, 53, 78, 79, 91, 94, 95, 100, 100, 105, 107, 110, 111, 116, 116, 127, 128, 128, 130, 133, 136, 144, 147, 150, 150, 153, 154, 156, 156, 158, 160, 174, 179, 184, 215], "ζ = 1": [54, 57, 70, 70, 76, 79, 94, 96, 98, 100, 100, 104, 108, 112, 114, 114, 115, 129, 129, 131, 132, 136, 142, 146, 150, 152, 153, 154, 156, 156, 157, 161, 171, 189, 191, 208]}, "(0, 0, ζ)": {"ζ = 0": [0, 0, 0, 93, 94, 94, 94, 98, 98, 99, 107, 111, 111, 113, 114, 128, 129, 129, 129, 130, 132, 136, 138, 145, 149, 151, 154, 155, 155, 156, 157, 160, 171, 171, 185, 220], "ζ = 1/4*": [34, 34, 49, 89, 90, 94, 94, 95, 96, 97, 100, 102, 107, 119, 120, 126, 129, 130, 131, 133, 134, 135, 137, 138, 147, 150, 152, 154, 155, 157, 158, 158, 171, 171, 193, 219], "ζ = 1/2": [64, 64, 67, 67, 92, 94, 94, 94, 95, 95, 98, 99, 101, 109, 120, 121, 129, 129, 130, 131, 136, 137, 140, 140, 148, 148, 149, 154, 155, 156, 158, 159, 170, 171, 200, 217]}}, "density_of_states": {"bin_width_cm-1": 20, "percent_of_modes": [0, 1, 3, 9, 14, 16, 16, 28, 5, 5, 2]}, "mean_frequency_cm-1": 125, "mean_frequency_by_element_cm-1": {"Sr": 119, "Ca": 160, "Se": 124}, "debye_temperature_of_the_mean_frequency_K": 240, "widest_gap_cm-1": 0, "zero_point_energy_meV_per_atom": 23.3, "vibrational_free_energy_meV_per_atom": {"50 K": 23, "100 K": 17, "200 K": -6, "298 K": -42, "600 K": -194, "1000 K": -457}, "vibrational_entropy_J_per_K_mol_atoms": {"50 K": 4.6, "100 K": 14.9, "200 K": 29.8, "298 K": 39.3, "600 K": 56.4, "1000 K": 69.1}, "isochoric_heat_capacity_J_per_K_mol_atoms": {"50 K": 10.0, "100 K": 19.0, "200 K": 23.2, "298 K": 24.1, "600 K": 24.7, "1000 K": 24.9}, "isochoric_specific_heat_at_298_K_J_per_g_K": 0.304, "mean_on_site_force_constant_N_per_m": {"Sr": 81, "Ca": 63, "Se": 77}, "rms_displacement_along_one_axis_at_298_K_Å": {"Sr": 0.096, "Ca": 0.103, "Se": 0.095}, "rms_displacement_along_one_axis_at_0_K_Å": {"Sr": 0.043, "Ca": 0.054, "Se": 0.044}, "rms_displacement_by_axis_at_298_K_Å": {"Sr": {"a": 0.096, "b": 0.096, "c": 0.096}, "Ca": {"a": 0.103, "b": 0.102, "c": 0.103}, "Se": {"a": 0.096, "b": 0.095, "c": 0.096}}}, "structure": {"cell": {"a": 7.581, "b": 13.13, "c": 7.579, "beta": 109.49}, "sites": [["Sr", "2a", 0, 0, 0], ["Sr", "4g", 0, 0.3324, 0], ["Sr", "4h", 0, 0.1665, 0.5], ["Ca", "2d", 0, 0.5, 0.5], ["Se", "4i", 0.256, 0, 0.7455], ["Se", "8j", 0.2449, 0.3369, 0.7457]], "relaxed_in": "r²SCAN+rVV10", "starting_structure": "a calculated one from the Alexandria database"}, "ground_state": {"method": "r²SCAN+rVV10", "program": "dft", "energy_above_hull_meV_per_atom": 8, "magnetic_order": "none"}, "notes_on_the_results": {"notes": ["The zone's boundary is listed only where a wave doubles the cell. The softest mode there has 55% of its kinetic energy on Sr and 45% on Se.", "The spectrum has no gap wider than 6 cm⁻¹."]}, "run_times": {"this_property": ["r²SCAN+rVV10 single point (12 atoms, 48 k-points): 36 s on 4 vCPUs (Intel Xeon).", "r²SCAN+rVV10 single point, 98 runs: from 7 s (12 atoms, 48 k-points) to 30 s (24 atoms, 24 k-points) on 16 vCPUs (AMD EPYC), summing to 29 min.", "r²SCAN DFPT permittivity and Born charges with their ground state (12 atoms, 3×3×3 k-mesh, further k-points of its own for the field's response): 40 s on 16 vCPUs (AMD EPYC).", "phonopy, phonon spectrum and thermal properties from given force constants (12 atoms): 3 s on 4 vCPUs (AMD EPYC).", "phonopy, phonon density of states from given force constants (12 atoms): 3 s on 4 vCPUs (AMD EPYC).", "phonopy, phonon dispersion from given force constants (12 atoms): 2 s on 4 vCPUs (AMD EPYC).", "Together these used 8.0 vCPU-hours."]}}